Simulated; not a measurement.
{"formula": "MnCoRh2", "space_group": "P4/mmm", "property": "magnetic ground state among collinear orders", "method": {"name": "r²SCAN", "program": "dft", "known_error": "On metals of V to Ni other than oxides and halides in our tests, it told rightly whether a magnet has a net moment or is an antiferromagnet in 82 of 96, made strong magnets' net moments 14% too large on average, and gave moments to 13 of 22 that have no magnetic order. Its competing phases and elements may have used any of our builds. Put on one zero, their energies agreed within 0.13 meV per atom in nine of ten, but about one magnetic run in fifty ended in another state."}, "notes": ["The moments are spins alone, and a site's is that within a sphere whose radius is about 0.4 of its atom's shortest bond.", "Moments that are too large can reverse the polarisation's sign, as they do in iron.", "r²SCAN puts the magnetic metals Cr, Fe and Co too low in energy beside many of their compounds, so one that has been made can seem unstable, most of all where that element is among its competing phases.", "In our tests r²SCAN made most magnetic metals' net moments too large, a few by over half. A weak moment can be several times too large, and even a large one may not be real."], "caution": "Some of these results are doubtful; see the notes after them.", "structure": {"cell": {"a": 4.255, "c": 3}, "sites": [["Mn", "1a", 0, 0, 0], ["Co", "1c", 0.5, 0.5, 0], ["Rh", "2e", 0, 0.5, 0.5]], "relaxed_in": "r²SCAN", "starting_structure": "a calculated one from the Alexandria database"}, "values": {"magnetic_order": "ferromagnetic", "kind_of_order_is_decided_in_this_method": true, "net_moment_μB_per_formula_unit": 8.18, "magnetisation_T": 1.76, "site_moments_μB": {"Mn": 3.89, "Co": 2.41, "Rh": 0.98}, "spin_polarisation_at_fermi_level_percent": -36, "list_of_orders": [{"order": "parallel spins", "energy_meV_per_magnetic_atom": 0}, {"order": "spins opposed in half of the Mn–Mn pairs at 3.00 Å, none of the Co–Mn pairs at 3.01 Å and none of the Mn–Mn pairs at 4.26 Å", "energy_meV_per_magnetic_atom": 115}, {"order": "spins opposed in none of the Mn–Mn pairs at 3.00 Å, half of the Co–Mn pairs at 3.01 Å and half of the Mn–Mn pairs at 4.26 Å", "energy_meV_per_magnetic_atom": 125}, {"order": "Co opposed to Mn (spins opposed in none of the Mn–Mn pairs at 3.00 Å, all of the Co–Mn pairs at 3.01 Å and none of the Mn–Mn pairs at 4.26 Å)", "energy_meV_per_magnetic_atom": 128}, {"order": "spins opposed in all of the Mn–Mn pairs at 3.00 Å, half of the Co–Mn pairs at 3.01 Å and half of the Mn–Mn pairs at 4.26 Å", "energy_meV_per_magnetic_atom": 147}]}, "ground_state": {"method": "r²SCAN", "program": "dft", "energy_above_hull_meV_per_atom": 20}, "notes_on_the_results": {"notes": ["By their coarse meshes of k-points, the list's energies can be several meV off.", "The polarisation is averaged over about 0.1 eV, and is negative since it favours the minority spin.", "The crystal's relaxation moved far from the starting structure.", "This is the lowest state found from 17 collinear starts. The list's distances and energies, per Mn or Co atom, are from rougher runs with fewer k-points, on the structure relaxed from parallel spins. With the two compared states relaxed and with the full k-points, the best other state (spins opposed in none of the Mn–Mn pairs at 3.00 Å, half of Co–Mn at 3.01 Å and half of Mn–Mn at 4.26 Å) lies 117 meV per Mn or Co atom higher. The list leaves out further states, from +148 up.", "The ground state leaves out spin–orbit coupling, which is strong on Rh, and can change or remove the moments, and with them the order and any gap."]}}